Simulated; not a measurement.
{"formula": "Sr6SnO8", "space_group": "Fm-3m", "property": "lattice thermal conductivity", "of": {"temperature_K": 300}, "method": {"name": "the phonons' Boltzmann equation with three-phonon, four-phonon and isotope scattering, and wave-like tunnelling between branches, on forces from r²SCAN", "program": "The DFT code, phono3py 4.13 and FourPhonon 1.3, with our own scripts for the force constants", "known_error": "In our test of r²SCAN near 300 K on 44 crystals that are bonded in three dimensions, it lay typically 13% above single crystals' measured values and 50% above polycrystals', and one in ten was off by a factor of 2."}, "notes": ["The crystal is taken as perfectly ordered, and any mixing of its elements on one kind of site, as in a solid solution, would usually lower the conductivity, and greatly if their masses differ widely.", "The conductivity is a mean over directions, for the perfect lattice as it is at 0 K, whether or not that survives to this temperature.", "The force constants were fitted to the forces in 42 randomly displaced supercells, with Born charges found by perturbation theory with r²SCAN.", "The strongest bonds set the cubic forces' share, which says little of a loosely held atom.", "The carriers' medians are weighted by the heat that each mode carries, and that of the free path needn't be the product of the other two. These medians follow whichever modes still carry the heat, so more scattering can raise them.", "Branches are counted from the lowest at each wavevector.", "The phonons' mesh has 729 wavevectors, and a listed mode's share of the heat is that of all its equivalent wavevectors together. The modes nearest Γ also stand for the longer waves that the mesh misses, so their shares, and those of the lowest frequencies, depend on the mesh.", "Tunnelling between branches is in the conductivity, and is left out of the shares of the heat and of the medians.", "The grains' walls are taken to scatter every phonon.", "Wavevectors q are in the reciprocal axes of the conventional cell.", "The values leave out spin–orbit coupling.", "The remaining notes are on the crystal's structure and ground state.", "The gap in r²SCAN is typically 20 to 30% too narrow, by our tests."], "values": {"conductivity_W_per_m_K": 5.4, "isotopically_pure_conductivity_W_per_m_K": 5.4, "conductivity_in_100_nm_grains_W_per_m_K": 3.3, "frequency_below_which_heat_is_carried_in_100_nm_grains_cm-1": {"50%": 78, "90%": 194}, "percent_of_heat_by_the_lowest_three_branches_in_100_nm_grains": 54, "lattice_thermal_diffusivity_mm2_per_s": 2.6, "isochoric_heat_capacity_MJ_per_m3_K": 2.07, "heat_carriers": {"median_free_path_nm": 56, "median_speed_km_per_s": 3.1, "median_lifetime_ps": 15, "percent_of_heat_capacity_that_carries_half_the_heat": 0.55}, "frequency_below_which_heat_is_carried_cm-1": {"50%": 52, "90%": 141}, "percent_of_heat_by_frequency_cm-1": {"0 to 25": 19, "25 to 50": 25, "50 to 75": 22, "75 to 100": 12, "100 to 125": 9, "125 to 150": 4, "150 to 175": 2, "175 to 200": 1, "200 to 225": 1, "over 225": 4}, "percent_of_heat_by_branch": {"1": 27, "2": 22, "3": 22, "4": 2, "5": 2, "6": 9, "7 to 45": 16}, "modes_that_carry_the_most_heat": [{"branch": 3, "at": "q = (1/9, 1/9, 1/9)", "equivalent_wavevectors": 8, "frequency_cm-1": 36, "speed_km_per_s": 5.6, "lifetime_ps": 51, "percent_of_heat": 10.1}, {"branch": 1, "at": "q = (2/9, 0, 0)", "equivalent_wavevectors": 6, "frequency_cm-1": 23, "speed_km_per_s": 3.1, "lifetime_ps": 140, "percent_of_heat": 5.9}, {"branch": 2, "at": "q = (2/9, 0, 0)", "equivalent_wavevectors": 6, "frequency_cm-1": 23, "speed_km_per_s": 3.1, "lifetime_ps": 140, "percent_of_heat": 5.9}, {"branch": 1, "at": "q = (2/9, 2/9, 0)", "equivalent_wavevectors": 12, "frequency_cm-1": 33, "speed_km_per_s": 3.2, "lifetime_ps": 70, "percent_of_heat": 5.1}, {"branch": 2, "at": "q = (1/9, 1/9, 1/9)", "equivalent_wavevectors": 8, "frequency_cm-1": 21, "speed_km_per_s": 3.3, "lifetime_ps": 54, "percent_of_heat": 3.7}, {"branch": 1, "at": "q = (1/9, 1/9, 1/9)", "equivalent_wavevectors": 8, "frequency_cm-1": 21, "speed_km_per_s": 3.3, "lifetime_ps": 54, "percent_of_heat": 3.7}, {"branch": 3, "at": "q = (2/9, 2/9, 0)", "equivalent_wavevectors": 12, "frequency_cm-1": 58, "speed_km_per_s": 5.2, "lifetime_ps": 14, "percent_of_heat": 2.7}, {"branch": 1, "at": "q = (4/9, 2/9, 0)", "equivalent_wavevectors": 24, "frequency_cm-1": 51, "speed_km_per_s": 2.9, "lifetime_ps": 27, "percent_of_heat": 2.7}], "heat_capacity_weighted_anharmonic_linewidth_percent_of_frequency": 2.6, "cubic_forces_at_classical_thermal_displacements_percent_of_harmonic": 18, "four_phonon_percent_of_heat_carrying_phonons_scattering": 5, "tunnelling_percent_of_conductivity": 6}, "structure": {"cell": {"a": 10.135}, "sites": [["Sr", "24d", 0, 0.25, 0.25], ["Sn", "4a", 0, 0, 0], ["O", "8c", 0.25, 0.25, 0.25], ["O", "24e", 0.2105, 0, 0]], "relaxed_in": "r²SCAN", "starting_structure": "a calculated one, made by putting other elements into a structure from the Materials Project or the Crystallography Open Database and relaxing it with the learned potential PET-OMat"}, "ground_state": {"method": "r²SCAN", "program": "dft", "energy_above_hull_meV_per_atom": 31, "magnetic_order": "none"}, "notes_on_the_results": {"notes": ["The conductivity would be 5% higher without four-phonon scattering, and unchanged in the relaxation-time approximation.", "Our own correction for the longest sound waves, which phono3py's mesh samples poorly, gives 14% of the conductivity.", "Tunnelling isn't calculated again for the mean values without four-phonon scattering, with one isotope of each element and in grains, but is held at 0.34 W/(m K).", "By the fitted force constants, the lowest optical mode at Γ is 74 cm⁻¹, with 99% of its kinetic energy on Sr; and the lowest mode of the waves that double the cell, at L, is 69 cm⁻¹, moving the atoms mostly across the wavevector, with 79% of its kinetic energy on Sr and 13% on Sn.", "A separate calculation of its harmonic spectrum, by frozen waves, found no imaginary mode at its own wavevectors."]}, "run_times": {"this_property": ["Drawing of randomly displaced supercells: 1 s on 4 vCPUs (AMD EPYC).", "r²SCAN single point, 34 runs: from 12 s (45 atoms, 4 k-points) to 34 s (75 atoms, 2 k-points) on 4 vCPUs (AMD EPYC), summing to 10 min.", "r²SCAN single point, 12 runs: from 9 s (75 atoms, 4 k-points) to 18 s (75 atoms, 2×2×2 k-mesh) on 16 vCPUs (AMD EPYC), summing to 2.5 min.", "r²SCAN DFPT permittivity and Born charges with their ground state (15 atoms, 4×4×4 k-mesh, further k-points of its own for the field's response): 12 s on 16 vCPUs (AMD EPYC).", "phono3py and FourPhonon, phonon Boltzmann transport with three-phonon scattering and randomly sampled four-phonon processes, after a fit of force constants to given forces (15 atoms, 729 three-phonon q-points): 1.9 min on 16 vCPUs (AMD EPYC).", "Together these used 1.9 vCPU-hours."]}}